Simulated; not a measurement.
{"material": "amorphous Nb₅₃Ta₄₇ oxide", "nominal_atomic_percent": {"Nb": 15.14, "O": 71.43, "Ta": 13.43}, "how_its_cells_were_made": "The learned potential PET-MAD-S 1.6 cooled 6 melts of about 98 atoms (starting temperature 4100 to 4500 K) at 90 to 99 K/ps, with its pressure corrected to DFT's, to 45% of their starting temperature, and then to 300 K in a few ps. VASP, in r²SCAN+rVV10 without spin, then relaxed each glass's atoms and volume at 0 K. Springs kept the hot anions from pairing. So fast a quench leaves more disorder than a real glass has, and the composition may really crystallise or unmix.", "cell": "Number 1 of 6. One cell's values scatter about the glass's.", "atoms_in_the_cell": {"Nb": 15, "O": 70, "Ta": 13}, "structure": {"method": "A learned potential's quench, last relaxed in r²SCAN+rVV10 by our DFT code.", "cubic_cell_side_angstrom": 11.51, "positions_angstrom": {"Nb": [[5.14, 1.53, 9.63], [8.36, 5.55, 0.04], [10.81, 2.09, 10.13], [6.57, 8.25, 2.22], [8.07, 1.95, 0.15], [9.49, 6.61, 3.14], [11.39, 4.16, 1.56], [0.42, 5.9, 6.05], [0.78, 2.64, 4.39], [8.14, 9.9, 4.35], [1.22, 7.54, 2.2], [2.75, 3.39, 0.29], [1.76, 6.09, 9.35], [6.89, 10.05, 10.61], [4.89, 7.37, 9.63]], "O": [[3.61, 8.8, 10.18], [7.37, 5.44, 10.02], [2.63, 3.08, 4.65], [5.5, 11.2, 10.21], [2.33, 4.76, 10.54], [6.4, 4.33, 6.41], [1.52, 10.09, 8.85], [7.17, 10.73, 5.92], [7.69, 6.84, 1.16], [11.32, 9.63, 11.22], [0.89, 5.4, 7.93], [10.27, 9.55, 4.4], [7.05, 2.62, 3.74], [8.84, 2.26, 9.98], [8.05, 11.42, 0.06], [7.81, 10.62, 8.97], [1.15, 0.79, 3.99], [10.38, 0.9, 0.06], [2.09, 5.64, 5.28], [7.93, 3.84, 0.63], [11.11, 0.39, 9.06], [9.62, 10.77, 7.18], [11.18, 10.89, 2.19], [3.47, 4.1, 1.88], [3.57, 0.97, 8.73], [2.2, 11.27, 10.96], [8.94, 9.16, 11.1], [8.67, 8.63, 5.9], [6.49, 8.42, 9.75], [0.73, 5.73, 1.18], [6.26, 1.17, 8.08], [10.16, 8.5, 8.39], [1.25, 2.13, 10.03], [9.87, 6.5, 10.7], [3.86, 2.16, 11.09], [7.85, 5.53, 3.83], [8.67, 1.63, 1.98], [5.4, 3.44, 9.08], [1.11, 4.2, 3.17], [0.13, 3.88, 5.75], [3.19, 6.79, 8.57], [1.23, 2.73, 1.09], [8.82, 0.27, 4.31], [10.1, 5.51, 6.8], [1.4, 9.06, 3.49], [8.76, 3.48, 5.2], [4.81, 6.32, 10.99], [10.77, 7.69, 2.13], [1.3, 1.06, 7.27], [8.74, 10.13, 2.24], [10.66, 2.85, 3.11], [5.22, 7.3, 2.64], [10.74, 3.68, 11.3], [0.18, 10.64, 5.99], [8.94, 1.56, 7.15], [0.25, 7.78, 6.32], [10.7, 1.72, 5.4], [9.71, 5.21, 1.82], [4.93, 4.73, 4.11], [5.68, 6.3, 8.16], [2.0, 8.41, 0.83], [0.81, 7.63, 10.02], [6.32, 1.89, 11.2], [8.25, 8.01, 3.45], [6.48, 9.69, 3.59], [2.53, 6.48, 2.96], [8.36, 4.08, 8.04], [10.8, 6.19, 4.34], [6.17, 9.35, 0.73], [10.86, 2.72, 8.14]], "Ta": [[6.73, 4.28, 4.57], [1.76, 0.52, 9.05], [9.75, 3.68, 6.85], [10.91, 0.74, 7.07], [9.77, 10.62, 0.81], [6.55, 4.67, 8.33], [0.35, 10.54, 3.88], [8.94, 2.02, 3.79], [7.71, 0.14, 7.44], [1.94, 9.49, 10.63], [3.06, 4.74, 3.71], [10.37, 9.11, 6.46], [10.37, 8.23, 10.19]]}}, "density": {"method": "The volume that VASP's r²SCAN+rVV10 gave after the learned potential's quench.", "known_error": "It was 4% from the measured density (root mean square) in 45 oxide glasses and dense films.", "caution": "Some of these results are doubtful; see the notes after them.", "g_per_cm3": 5.3, "notes_on_the_results": {"caution": ["In this cell, 6.7% of the volume lies over 2.2 Å from any atom, where another cell of this glass has 1%. Such holes can put the density, the conductivity and the dielectric constants far under a dense film's."]}}, "thermal_conductivity": {"method": "Calculated by the harmonic theory of Allen and Feldman, in r²SCAN+rVV10 without spin, by our plane-wave PAW DFT code. That relaxed the cell's atoms again at its volume, to 0.003 eV/Å, and found its force constants by perturbation theory, at 500 eV and Γ. They were interpolated to 4×4×4 wavevectors, with the long-ranged forces of the Born charges. A mode's diffusivity sums its couplings to the others by the heat flux, and we gave that sum's delta function a Gaussian's standard deviation of 1.1 meV, which is four spacings of the lower half of the modes. The modes have Bose–Einstein statistics, and the structure is frozen at every temperature. Anharmonicity, the long free paths of sound waves, any electrons' heat and a film's interfaces are left out.", "known_error": "It usually reads low, and it failed its check on films. For about 55 bulk oxide glasses at room temperature, it gave a median 0.8 of the measured value, and 0.65 to 1.1 for eight in ten. About a quarter of those were measured as diffusivities, which we multiplied by our own heat capacities. For 19 oxide and nitride films the median was 0.8 too, but that range was 0.5 to 1.6, and it predicted the changes between one laboratory's films no better than assuming none. In–Zn and In–Ga–Zn oxides read 0.45 to 0.75, and no oxide of Hf or Zr could be checked. Other temperatures are nearly unchecked, and the cold values can be much lower still, as Si₃N₄'s was at 100 K.", "at_300_k_w_per_m_k": 0.607, "along_x_y_and_z_at_300_k_w_per_m_k": [0.515, 0.65, 0.656], "by_temperature_w_per_m_k": {"100 K": 0.322, "150 K": 0.432, "200 K": 0.51, "250 K": 0.566, "300 K": 0.607, "400 K": 0.661, "500 K": 0.693, "600 K": 0.712}}, "dielectric_response": {"method": "Perturbation theory in r²SCAN+rVV10 by our DFT code, on a shifted 2×2×2 mesh, with the ions' part from the harmonic modes at Γ. One soft mode can dominate that part in a cell.", "known_error": "These weren't themselves checked against measurements. In 356 oxide cells both constants were a median 2% above those of a method in VASP, whose static constant erred by about 25% against measured oxides. That one was 1.6 to 1.8 times too high for five of nine films with much La or Zr, and only 0.4 to 0.6 of the four highest measured constants, those of Nb₂O₅, SrTa₂O₆, LaLuO₃ and a bismuth borate.", "electronic_dielectric_constant": 4.07, "static_dielectric_constant": 18.7, "mean_born_charges_e": {"Nb": 6.15, "O": -2.44, "Ta": 6.03}}, "run_times": ["r²SCAN+rVV10 relaxation, perturbation theory with a field and Allen–Feldman sums in our DFT code (98 atoms): 932 s on 16 vCPUs (AMD EPYC)."]}